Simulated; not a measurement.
{"formula": "Li2EuHfF8", "space_group": "I-4", "property": "refractive index and optical absorption", "method": {"name": "r²SCAN by independent particles, moved to HSE06's gap, without excitons, local fields, phonons or spin–orbit coupling", "program": "dft", "known_error": "We have no test on magnets, and in our tests on 54 other crystals with direct gaps over 1.2 eV, it missed the refractive index measured below the gap by 3% on average."}, "notes": ["Spin–orbit coupling, which is left out, narrows the band gap by an estimated 0.27 eV, and may move the onsets by as much.", "The onsets share the error of HSE06's gap. In our tests on three rock-salt chalcogenides of divalent europium, HSE06's gap was 1 to 1.5 eV narrower than the measured one, and we have no test on its other compounds.", "Coordinates of k are in the reciprocal axes of the conventional cell.", "The remaining notes are on the crystal's structure and ground state.", "r²SCAN can make the volume of a compound of divalent Eu 5% too small.", "r²SCAN puts europium's filled 4f states too high, so the real gap may be much wider than r²SCAN's.", "With spin–orbit coupling a gap in r²SCAN is usually too narrow, so it needn't be nearer the real one than the gap without.", "r²SCAN can choose the wrong magnetic order, or give one to a crystal that really has none."], "caution": "Some of these results are doubtful; see the notes after them.", "structure": {"cell": {"a": 5.159, "c": 10.949}, "sites": [["Li", "2a", 0, 0, 0], ["Li", "2c", 0, 0.5, 0.25], ["Eu", "2b", 0, 0, 0.5], ["Hf", "2d", 0, 0.5, 0.75], ["F", "8g", 0.1292, 0.2849, 0.9078], ["F", "8g", 0.1852, 0.7886, 0.3129]], "relaxed_in": "r²SCAN", "starting_structure": "a calculated one, made by putting other elements into a structure from the Materials Project or the Crystallography Open Database and relaxing it with the learned potential PET-OMat"}, "values": {"refractive_index_at_long_wavelengths": 1.53, "electronic_permittivity": 2.34, "refractive_index_at_589_nm": 1.55, "refractive_index_at_589_nm_by_polarisation": {"across c": 1.54, "along c": 1.57}, "birefringence_at_long_wavelengths": 0.019, "birefringence_at_589_nm": 0.028, "abbe_number": 22, "onset_of_direct_absorption_at_1_per_μm_eV": 3.21, "onset_above_band_gap_eV": 0.02, "onset_of_direct_absorption_at_10_per_μm_eV": 3.24, "direct_absorption_at_589_nm_per_μm": 0, "efficiency_of_an_ideal_solar_cell_0.5_μm_thick_by_direct_absorption_percent": 1.1}, "ground_state": {"method": "r²SCAN", "program": "dft", "energy_above_hull_meV_per_atom": 2, "magnetic_order": "ferromagnetic", "kind_of_order_is_decided_in_this_method": false}, "notes_on_the_results": {"notes": ["Every transition is moved up by 2.33 eV, which makes the least direct gap 3.21 eV, as in HSE06. That is also its band gap, to within 0.02 eV.", "The transition across r²SCAN's least direct gap, at the zone-boundary point k = (0.5, 0.5, 0), is weak: its Kane energy 2|p|²/m is 0.01 eV, as a mean over polarisations (0.00 across c and 0.04 along c). That is summed over the 4 transitions within about 0.03 eV of the lowest. No transition at that point up to 3.0 eV higher has a mean Kane energy of 1 eV. But absorption is strong just above that gap, so the transition across the least direct gap doesn't describe the edge.", "The polarisations' onsets lie close together: their spread, from where one reaches 1 per μm to where all do, is 0.01 eV.", "Up to 10 eV, the mean ε₂, smoothed by 0.1 eV, has peaks of 0.96 at 3.3 eV, 0.44 at 4.9 eV, 0.36 at 6.3 eV and 0.43 at 7.0 eV.", "Sunlight (AM1.5G) offers 1.1 mA/cm² above the band gap of 3.20 eV, of which a film 500 nm thick on a mirror, with no reflection at its front, absorbs 0.4. With only the radiative loss of a perfect absorber with that gap, a film's efficiency would be 1.1%. That is as uncertain as the absorption near the edge.", "The shift exceeds the gap that it corrects, so the strength of the absorption near the edge is uncertain. Where that absorption is strong, the index is uncertain too, even at long wavelengths. In a magnet one shift for all transitions is crude, and those within an ion's own shell, which colour many such crystals, are missing. r²SCAN misplaces the f levels of Eu, so the transitions from or to them are unreliable.", "The remaining notes are on the crystal's structure and ground state.", "The magnetic order is undecided, since the lowest states are too close to rank with confidence."]}, "run_times": {"this_property": ["HSE06 single point (12 atoms, 4×4×4 k-mesh, spin-polarised): 22 s on 16 vCPUs (Intel Xeon).", "r²SCAN single point with independent-particle optics (12 atoms, 256 k-points, 107 bands, k·p interpolation between the k-points, spin-polarised): 2.0 min on 4 vCPUs (Intel Xeon).", "r²SCAN single point with independent-particle optics (12 atoms, 256 k-points, 1 k-point for the optics, 33 empty bands, spin-polarised): 2.6 min on 4 vCPUs (Intel Xeon).", "Together these used 25 vCPU-minutes."]}}